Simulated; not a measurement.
{"formula": "V2Pd9Au", "space_group": "P4/mmm", "property": "Mössbauer parameters", "of": {"nucleus": "197Au"}, "method": {"name": "r²SCAN", "program": "dft", "known_error": "Those of linear gold(I) were 11 to 38% too small, and those of square-planar gold(III) up to 1.9 mm/s off, most of all where the measured one is near zero. These runs use the DFT code's usual PAW data, as the ground state did."}, "notes": ["The hyperfine field rests on the calculated magnetic order, leaves out its orbital and dipolar parts, which can be as large, and isn't given as a value. It has hardly been tested at this nucleus, and may be several times off.", "Spin–orbit coupling is left out, which can move the gradients at and beside Au. In our tests it moved some heavy elements' by next to nothing, and Bi's in Bi₂Se₃ by over half.", "The gradients are those of the magnetic state, whose order, uneven filling of the orbitals or slight distortion can give a site a gradient or an asymmetry that the structure's symmetry forbids.", "The remaining notes are on the crystal's structure and ground state.", "r²SCAN can give a metal moments that are too large, or that the real one lacks, and can choose the wrong order."], "values": {"sites": {"Au": {"isomer_shift_mm_per_s": null, "quadrupole_splitting_mm_per_s": 0.5, "Vzz_1e21_V_per_m2": 4.74, "asymmetry": 0, "Vzz_axis": "along c", "contact_hyperfine_field_T": null}}}, "structure": {"cell": {"a": 3.886, "c": 11.806}, "sites": [["V", "2g", 0, 0, 0.33], ["Pd", "1c", 0.5, 0.5, 0], ["Pd", "2e", 0, 0.5, 0.5], ["Pd", "2h", 0.5, 0.5, 0.3392], ["Pd", "4i", 0, 0.5, 0.1776], ["Au", "1a", 0, 0, 0]], "relaxed_in": "r²SCAN", "starting_structure": "a calculated one from the Alexandria database"}, "ground_state": {"method": "r²SCAN", "program": "dft", "energy_above_hull_meV_per_atom": 0, "magnetic_order": "antiferromagnetic"}, "notes_on_the_results": {"notes": ["The parameters are for atoms at rest. Velocities are for the γ ray of 77.3 keV. The splitting has the sign of eQVzz, for the ground level's tabulated quadrupole moment Q of +547 mb (Stone, IAEA, INDC(NDS)-0833, 2021).", "At Au the isomer shift comes out as +1.92 mm/s.", "At Au the calculation gives a contact hyperfine field of zero.", "By Löwdin's projections in the DFT code, Au's d orbitals hold 9.71 electrons, and dxy + dx²−y² − (dxz + dyz)/2 − dz² is −0.01, with z along the axis of Vzz. These counts move charge from anions to cations, so they compare only between sites with like neighbours, and to about 0.03 electron. A positive imbalance makes Vzz more positive, but uneven p orbitals, which aren't counted, often outweigh it.", "The isomer shift is against a source in Pt, from the density at the nucleus by a straight line that is fitted to the measured shifts of 12 sites. It misses those by nearly a fifth of their range, so the shift isn't given as a value."]}, "run_times": {"this_property": ["r²SCAN single point with electric field gradients (24 atoms, 512 k-points, spin-polarised): 4.7 min on 16 vCPUs (Intel Xeon).", "r²SCAN single point with electric field gradients on a coarser k-mesh as a check (24 atoms, 294 k-points, spin-polarised): 1.8 min on 16 vCPUs (Intel Xeon).", "r²SCAN single point (24 atoms, 294 k-points, spin-polarised): 2.4 min on 16 vCPUs (AMD EPYC).", "Together these used 2.4 vCPU-hours."]}}